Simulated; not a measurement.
{"formula": "Ba3Ge6O9N4", "space_group": "P3", "property": "Pockels effect", "method": {"name": "r²SCAN perturbation theory for χ⁽²⁾, the Raman tensors, the Born charges and the vibrations at Γ, in a clamped cell at 0 K and at low optical frequency", "program": "The DFT code, with our own scripts for combining those by Veithen, Gonze and Ghosez's formula", "known_error": "In our tests on ten bulk crystals with gaps over 1.5 eV in r²SCAN, a main entry was typically 16% from the measured one and 0.6 to 1.3 times it, but three or four times off against films of AlN and GaN, and other entries were rougher."}, "notes": ["r is in Voigt's notation, with x along a and z along c. Symmetry gives the entries that aren't listed, and all change sign in the inverted crystal.", "Each largest value is over all polarisations of the light and directions of the field. The field's sense, which isn't given, is the one that makes r positive, and its parts' signs follow that.", "A field E changes the refractive index n by −n³rE/2.", "The remaining notes are on the crystal's structure and ground state.", "The gap in r²SCAN is typically 20 to 30% too narrow, by our tests."], "structure": {"cell": {"a": 7.54, "c": 6.974}, "sites": [["Ba", "1a", 0, 0, 0], ["Ba", "1b", "1/3", "2/3", 0.1364], ["Ba", "1c", "2/3", "1/3", 0.1728], ["Ge", "3d", 0.037, 0.7818, 0.4745], ["Ge", "3d", 0.4456, 0.0672, 0.6996], ["O", "3d", 0.0043, 0.3745, 0.9327], ["O", "3d", 0.1165, 0.42, 0.5178], ["O", "3d", 0.2935, 0.2886, 0.2378], ["N", "1a", 0, 0, 0.5334], ["N", "3d", 0.4197, 0.2936, 0.6432]], "relaxed_in": "r²SCAN", "starting_structure": "a guess, made by putting other elements into another crystal's structure, and relaxing or resizing it with learned potentials"}, "values": {"largest_r_pm_per_V": 0.95, "largest_n3r_pm_per_V": 6.07, "largest_n3r_over_the_permittivity_along_the_field_pm_per_V": 0.55, "of_the_largest_r": {"light_polarised": "at θ = 50° from z and φ = −24° from x", "field": "at θ = 78° from z and φ = −53° from x", "electrons_part_pm_per_V": 0.2, "ions_part_pm_per_V": 0.74, "clamped_permittivity_along_the_field": 11.1, "vibrations_that_give_most": [{"frequency_cm-1": 64, "part_pm_per_V": 0.41, "kinetic_energy": "46% on Ba, 27% on Ge, 16% on N and 12% on O"}, {"frequency_cm-1": 210, "part_pm_per_V": 0.35, "kinetic_energy": "46% on Ge and 40% on O"}, {"frequency_cm-1": 112, "part_pm_per_V": 0.34, "kinetic_energy": "61% on O and 32% on Ge"}]}, "r_pm_per_V": {"r51": 0.67, "r41": 0.37, "r33": 0.31, "r22": 0.29, "r13": 0.12, "r11": -0.06}, "electrons_parts_pm_per_V": {"r51": 0.07, "r41": 0.0, "r33": 0.17, "r22": 0.17, "r13": 0.07, "r11": -0.2}, "ions_parts_pm_per_V": {"r51": 0.6, "r41": 0.37, "r33": 0.14, "r22": 0.12, "r13": 0.05, "r11": 0.15}, "refractive_indices_for_light_polarised": {"across c": 1.871, "along c": 1.837}}, "ground_state": {"method": "r²SCAN", "program": "dft", "energy_above_hull_meV_per_atom": 1, "magnetic_order": "none"}, "notes_on_the_results": {"notes": ["The electrons' response keeps r²SCAN's own gap, which is about 3.7 eV on its k-mesh, though a mesh can miss the band edges. The cell is clamped, as above its acoustic resonances, so the part that a piezoelectric strain adds is left out.", "The product n³r is largest for about the same light and field as r.", "The ratio of n³r to the clamped permittivity along the field is largest for about the same light and field as r."]}, "run_times": {"this_property": ["r²SCAN DFPT Raman tensors and χ⁽²⁾ with their ground state (22 atoms, 12 k-points, 3×3×3 k-mesh for the density and further k-points of its own for the field's response): 95 s on 16 vCPUs (AMD EPYC).", "r²SCAN DFPT Γ-point phonons, permittivity and Born charges with their ground state (22 atoms, 36 k-points, further k-points of its own for the field's response): 44 s on 16 vCPUs (AMD EPYC).", "Together these used 37 vCPU-minutes."]}}